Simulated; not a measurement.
{"formula": "BiPd6O8", "space_group": "Fm-3m", "property": "relaxed structure and formation energy", "method": {"name": "r²SCAN", "program": "dft", "known_error": "On oxides and halides in our tests, it missed measured formation enthalpies by 0.07 eV per atom and volumes by 1% on average. Its competing phases and elements may have used any of our builds. Put on one zero, their energies agreed within 0.13 meV per atom in nine of ten, but about one magnetic run in fifty ended in another state."}, "notes": ["A learned potential took the relaxation's first steps, and DFT finished it. No distortion of lower symmetry was looked for, except any that an order of spins or orbitals brings, so the crystal may be unstable against one.", "The values with spin–orbit coupling rest on a further run, with no atom moved. All the others leave it out. In our tests on four compounds of Pb, formation energies lay 0.12 eV per atom below measured enthalpies on average without the coupling, and 0.03 below with it.", "The hull is built from a list of measured and predicted phases of these elements, in the same method. Most of those were relaxed by a learned potential and then loosely by DFT, which in a few left the potential's cell as it was.", "In our tests the cohesive energies of 22 transition metals missed by 0.4 eV per atom on average, and a compound carries its elements' errors in proportion.", "Without spin–orbit coupling, which lowers free atoms of Tl, Pb, Bi and Po, the cohesive energy is too high.", "The states at the Fermi level are averaged over about 0.1 eV.", "Our list of phases has no other structure of this formula, so none was compared."], "values": {"formation_energy_eV_per_atom": -0.719, "energy_above_hull_meV_per_atom": 0, "cohesive_energy_eV_per_atom": 4.03, "band_gap_eV": 0.0, "states_at_fermi_level_per_eV_per_atom": 0.33, "unenhanced_sommerfeld_coefficient_mJ_per_K2_per_mol_of_atoms": 0.79, "density_g_per_cm3": 7.23, "volume_Å3_per_atom": 14.94, "magnetic_order": "none", "formation_energy_with_spin_orbit_eV_per_atom": -0.688, "band_gap_with_spin_orbit_eV": 0.0, "states_at_fermi_level_with_spin_orbit_per_eV_per_atom": 0.34, "dimensions_of_bonding": 3, "is_polar": false, "nearest_neighbours_Å": {"Pd–O": 2.01, "Bi–O": 2.39}, "neighbours": {"Bi": "8 O at 2.39 Å [BiO₈ cube]", "Pd": "4 O at 2.01 Å [PdO₄ square, angles 87 to 93°]", "O": "3 Pd at 2.01 Å and 1 Bi at 2.39 Å"}, "shortest_distances_of_other_pairs_Å": {"Bi–Pd": 3.41, "Pd–Pd": 3.41}, "lowest_mixture_of_other_formulas": [{"formula": "PdO", "space_group": "P4_2/mmc", "share_of_atoms": 0.533, "formation_energy_eV_per_atom": -0.586, "structure_is_from": "the Materials Project"}, {"formula": "BiPd2O4", "space_group": "P-1", "share_of_atoms": 0.467, "formation_energy_eV_per_atom": -0.861, "structure_is_from": "the Materials Project"}], "energy_above_that_mixture_meV_per_atom": -4}, "structure": {"cell": {"a": 9.642}, "sites": [["Bi", "4a", 0, 0, 0], ["Pd", "24d", 0, 0.25, 0.25], ["O", "32f", 0.1429, 0.1429, 0.1429]], "relaxed_in": "r²SCAN", "before_relaxation": {"source": "a guess, made by putting other elements into another crystal's structure, and relaxing or resizing it with learned potentials", "space_group": "Fm-3m", "cell": {"a": 9.614}, "sites": [["Bi", "4a", 0, 0, 0], ["Pd", "24d", 0, 0.25, 0.25], ["O", "32f", 0.1411, 0.1411, 0.1411]]}}, "notes_on_the_results": {"notes": ["Through its 8 O, Bi shares edges with 12 Pd. Through its 4 O, Pd shares edges with 2 Bi, and corners with 8 Pd (Pd–O–Pd 116°).", "The formation energy is relative to rhombohedral Bi, fcc Pd (ferromagnetic in r²SCAN, unlike the real metal; the moments lower that metal by about 10 meV per Pd atom) and O₂ molecules.", "The relaxed crystal is itself among the listed phases, one built by analogy with a form of TlPd₆O₈.", "No lower state came from starting with parallel or opposed spins. The relaxation ended with a net 0.17 μB in its cell of 15 atoms, which counts as only a trace, so the final run had no spin.", "Its Fermi level lies about 0.2 eV above a gap of about 0.3 eV, with 1 electron between them for every 15 atoms."]}, "run_times": {"relaxation_and_ground_state": ["The learned potential PET-MAD, first guess at the structure, which DFT may not use (15 atoms): 9 s on 4 vCPUs (AMD EPYC).", "r²SCAN single point, 8 runs (15 atoms): from 6 s to 21 s (both of those: 5×5×5 k-mesh, spin-polarised, light settings) on 4 vCPUs (AMD EPYC), summing to 98 s.", "r²SCAN single point, 3 runs (30 atoms, 54 k-points, spin-polarised, light settings): 12 to 20 s each on 16 vCPUs (AMD EPYC), summing to 45 s.", "r²SCAN relaxation, 2 runs (15 atoms, 6×6×6 k-mesh, spin-polarised, 5 steps): 13 to 14 s each on 16 vCPUs (AMD EPYC).", "r²SCAN single point with band energies (15 atoms, 6×6×6 k-mesh, bands at 45 k-points): 18 s on 4 vCPUs (AMD EPYC).", "r²SCAN single point with density of states (15 atoms, 5×5×5 k-mesh, 10×10×10 k-mesh for the density of states): 18 s on 4 vCPUs (AMD EPYC).", "r²SCAN+SOC single point with density of states (15 atoms, 5×5×5 k-mesh, 10×10×10 k-mesh for the density of states): 14 s on 16 vCPUs (AMD EPYC).", "Together these used 32 vCPU-minutes."]}}